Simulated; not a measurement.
{"formula": "MgCuP", "space_group": "Pnma", "property": "point defect", "of": {"defect": "Mg on Cu's site"}, "method": {"name": "HSE06 supercell at one k-point, with the atoms held where r²SCAN left them after a search in PBEsol, and corrected for its size", "program": "VASP 6.6.1, with our DFT code for the band gap and the permittivities, and pydefect 0.10.1 for the correction", "known_error": "This sort of defect wasn't checked systematically, but donors' levels deeper than 0.1 eV were 0.3 eV from measured ones on average, and anion vacancies' 0.5 eV."}, "notes": ["Charges from +1 to −1 were calculated, in a supercell of 48 atoms whose images lie 9.6 Å apart. There, at one mean-value k-point, away from Γ, VASP relaxed eight defect structures with PBEsol, and then, with r²SCAN, the best at each charge that the defect held. A relaxation stops, often at its first step in the second functional, once it is predicted to gain under 4 meV more in the first or 8 meV in the second, and that gain is counted. One that runs out of steps may have up to 50 meV left. The size correction (after Kumagai and Oba) uses a static permittivity of 20 to 23 by axis.", "Only the nearest neighbours are listed, so longer bonds may be left out.", "A shallow level's depth isn't the hybrid's own, since the model takes its mass and permittivity from the study in r²SCAN."], "caution": "Some of these results are doubtful; see the notes after them.", "structure": {"cell": {"a": 6.494, "b": 3.824, "c": 7.089}, "sites": [["Mg", "4c", 0.0311, 0.25, 0.1802], ["Cu", "4c", 0.1253, 0.25, 0.5615], ["P", "4c", 0.2537, 0.25, 0.8785]], "relaxed_in": "r²SCAN", "starting_structure": "a calculated one from the Materials Project"}, "values": {"host_band_gap_eV": 0.49, "stable_charges": [1, 0], "further_charges_may_be_stable": true, "transition_levels": [{"charges": "+1/0", "above_valence_band_eV": 0.49, "below_conduction_band_eV": 0.0, "kind": "shallow donor"}]}, "ground_state": {"method": "r²SCAN", "program": "our DFT code", "energy_above_hull_meV_per_atom": 0, "magnetic_order": "none"}, "notes_on_the_results": {"notes": ["VASP then ran HSE06 on two of the defect's structures and on the perfect cell, with the atoms held. Those are the states that were stable in r²SCAN or might become so, and the hybrid hasn't tested any other charge. The valence-band top is the perfect cell's highest level, moved by r²SCAN's step from its k-point to the true top, and the gap of 0.5 eV is HSE06's by our DFT code.", "As the Fermi level rises through the gap, the defect's charge goes from +1 to 0. (+1/0) is shallow: no deeper state of its electron was found, and a hydrogen-like model with a calculated band mass of 0.34 free-electron masses binds it by under 0.01 eV. No negative state was found to be stable in the gap.", "Counting from the valence-band top, the study from r²SCAN's energies, in the same gap, has (+1/0) shallow, under 0.01 eV from the conduction-band bottom by a hydrogen-like model.", "At a charge of +1, it has 4 P at 2.44 to 2.51 Å, 2 Cu at 2.74 Å and 3 Mg at 2.90 to 2.99 Å, where Cu had 4 P at 2.40 to 2.45 Å, 2 Cu at 2.66 Å and 3 Mg at 2.77 to 2.84 Å.", "In HSE06 some of the charge is in a band at a charge of 0, so that state is left out.", "At a charge of −1 the extra electrons spread widely from each of the search's usual starting structures that settled in PBEsol, whose conduction band lies too low. So four distorted starting structures were relaxed again at a k-point where that band lies 0.62 eV higher. None gave a settled structure with those electrons localised in the gap. A DX centre isn't ruled out.", "These further numbers aren't settled. A state at a charge of 0 isn't counted, since some of the charge is in a band. If it is counted, then by HSE06's own states, at +1 and 0, (+1/0) lies 0.17 eV inside the conduction band. The energy of so spread an electron depends on the cell. At its one k-point, the perfect crystal's lowest empty level lies 0.55 eV above the conduction-band bottom, and the electron gains up to 0.19 eV by exchange with itself.", "The remaining notes are on the crystal's structure and ground state.", "In r²SCAN, a gap as narrow as this crystal's is often half the real one, or less."]}, "run_times": {"this_property": ["Our DFT code, r²SCAN single point (12 atoms, 54 k-points): 8 s on 4 vCPUs (AMD EPYC).", "Our DFT code, HSE06 single point with band energies (12 atoms, 108 k-points, bands at 3 k-points): 89 s on 16 vCPUs (AMD EPYC).", "Our DFT code, r²SCAN single point with band energies (12 atoms, 108 k-points, bands at 4 k-points): 9 s on 4 vCPUs (AMD EPYC).", "Our DFT code, r²SCAN DFPT Γ-point phonons, permittivity and Born charges with their ground state (12 atoms, 128 k-points, 432-point k-mesh for the density and further k-points of its own for the field's response): 1.9 min on 16 vCPUs (AMD EPYC).", "pydefect, finite-size charge corrections, 8 runs: 2 to 3 s each on 4 vCPUs, summing to 19 s.", "Its runs, timed or not, include those on the perfect crystal, and the semilocal search for the defect's structures."]}}